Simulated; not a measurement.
{"formula": "ScNi3Ge2", "space_group": "P6/mmm", "property": "optical response and colour of a metal", "method": {"name": "r²SCAN", "program": "dft", "known_error": "In our tests on 21 metals, its reflectance near 633 nm missed the measured one by 4 percentage points in the median, but by 19 to 28 in copper, TiN and AuAl₂, and in an earlier test by 38 in VN."}, "notes": ["The spectrum is that of independent particles, without local fields or spin–orbit coupling. The free electrons' damping isn't calculated, but taken as 0.1 eV. The transitions between bands are smeared by 0.1 eV, and their lifetimes, which would smooth peaks and dips, are left out.", "A reflectance is a flat surface's at normal incidence, and the colour is that of its mirror reflection in daylight. They and ε are means over polarisations. The film is free-standing and has that mean ε, and the sunlight is AM1.5G. The sphere is far smaller than the wavelength, and a value for a range is a mean over photon energy.", "These are the figures of the magnetic order that is given, and can change much with that order. The plasma energy and colour can be far off if the moments are false.", "The lowest plasmon is taken as the first energy at which ε₁ rises through zero with an ε₂ under 2, or under 5 if that zero is sharp. The strongest peak of energy loss can lie far higher. Over 8 eV ε₁ often grazes zero, so the plasmon can be many eV wide, and another zero could have counted. Its energy hasn't been tested against measurement."], "caution": "The crystal's structure or ground state is in some doubt; see the notes after the results.", "structure": {"cell": {"a": 5.083, "c": 3.718}, "sites": [["Sc", "1a", 0, 0, 0], ["Ni", "3g", 0.5, 0, 0.5], ["Ge", "2c", "1/3", "2/3", 0]], "relaxed_in": "r²SCAN", "starting_structure": "a guess, made by putting other elements into a known structure and scaling its cell"}, "values": {"unscreened_plasma_energy_of_free_electrons_eV": 4.5, "least_unscreened_plasma_energy_over_polarisations_eV": 3.29, "polarisation_of_plasmon_and_onset": "along c", "lowest_plasmon_eV": 17.85, "interband_onset_eV": null, "reflectance_percent": {"450 nm": 48, "550 nm": 47, "633 nm": 45, "650 nm": 45}, "permittivity_at_633_nm": {"ε1": 3.7, "ε2": 14}, "interband_ε2": {"0.5 eV": 28, "0.75 eV": 37, "1 eV": 28, "1.25 eV": 19, "1.5 eV": 19, "2 eV": 14, "3 eV": 14, "5 eV": 10}, "colour_CIELAB": {"L*": 74, "a*": -1, "b*": -1, "C*": 2}, "sunlight_absorbed_by_an_opaque_piece_percent": 46, "daylight_through_a_10_nm_film_percent": 28, "width_of_hyperbolic_range_eV": 0.0, "absorption_of_a_small_sphere_in_water_um2_per_um3": {"400 to 700 nm": 15, "700 to 1350 nm": 6.6}, "mean_interband_ε2_from_800_to_2500_nm": 27}, "ground_state": {"method": "r²SCAN", "program": "dft", "energy_above_hull_meV_per_atom": 99, "magnetic_order": "ferromagnetic"}, "notes_on_the_results": {"notes": ["The free electrons' plasma energy is 4.50 eV (3.3 across c and 6.3 along c). The plasmon is given for light polarised along c, where the crystal conducts best. That polarisation's ε₁ first rises through zero at 2.96 eV, but with an ε₂ of 13 that is too damped to count as a plasmon. The lowest zero that is sharp, or has little loss, is the plasmon at 17.85 eV.", "Up to 8 eV, the mean ε₂ of the transitions between bands has local peaks of 37 at 0.8 eV and 10 at 5.0 eV. For light polarised along c, the ε₂ of the transitions between bands is already over 1 at 0.3 eV, the lowest energy that is looked at, so no onset is given. A clear window, in which it stays under 1 just above the plasmon, is looked for only where the plasmon lies under 5 eV.", "At 633 nm, by axis, ε is 6.2 + 13i across c and −1.5 + 17i along c. Depending on the polarisation, it reflects 41% across c and 53% along c, a contrast of 12 points.", "The absorption of a small sphere of it in water has no strong, clear peak between 0.5 and 5 eV, but rises to 44 μm² per μm³ by 5 eV. The sphere's plasmon needs ε₁ near −3.5 and a small ε₂.", "From 1.25 eV to 2.96 eV, ε₁ is negative for one polarisation and positive for another, and that is the widest of several such stretches. But to count as hyperbolic it has to be larger in size than ε₂ in both, and no such range is 0.05 eV wide. Within that stretch it comes nearest at 1.40 eV, where ε is 4.8 + 18i across c and −11 + 21i along c.", "The remaining notes are on the crystal's structure and ground state.", "Another structure of this formula, one from Alexandria in space group C2/m, lies 91 meV per atom below the crystal.", "DFT often gives a metal weak moments that the real one lacks, so this one's may not be real."]}, "run_times": {"this_property": ["r²SCAN single point with independent-particle optics (6 atoms, 1,300 k-points, 95 bands, k·p interpolation between the k-points, spin-polarised): 4.2 min on 4 vCPUs (Intel Xeon)."]}}